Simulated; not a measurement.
{"formula": "Y2Pd4Pt2B", "space_group": "I4/mmm", "property": "relaxed structure and formation energy", "method": {"name": "r²SCAN", "program": "our DFT code", "known_error": "On alloys and other crystals with few anions or none in our tests, it missed measured formation enthalpies by 0.05 eV per atom and volumes by 1.5% on average. Its competing phases and elements may have used any of our builds. Put on one zero, their energies agreed within 0.13 meV per atom in nine of ten, but about one magnetic run in fifty ended in another state."}, "notes": ["A learned potential took the relaxation's first steps, and DFT finished it. No distortion of lower symmetry was looked for, except any that an order of spins or orbitals brings, so the crystal may be unstable against one.", "The values with spin–orbit coupling rest on a further run, with no atom moved. All the others leave it out. In our tests on six compounds, our DFT code and VASP differed by 0.01 eV per atom on average in the coupling's effect on the formation energy.", "The hull is built from a list of measured and predicted phases of these elements, in the same method. Most of those were relaxed by a learned potential and then loosely by DFT, which in a few left the potential's cell as it was.", "In our tests the cohesive energies of 22 transition metals missed by 0.4 eV per atom on average, and a compound carries its elements' errors in proportion.", "The states at the Fermi level are averaged over about 0.1 eV.", "Our list of phases has no other structure of this formula, so none was compared."], "structure": {"cell": {"a": 5.921, "c": 8.332}, "sites": [["Y", "4d", 0, 0.5, 0.25], ["Pd", "8h", 0.2595, 0.2595, 0], ["Pt", "4e", 0, 0, 0.2506], ["B", "2a", 0, 0, 0]], "relaxed_in": "r²SCAN", "before_relaxation": {"source": "a calculated one from the Alexandria database", "space_group": "I4/mmm", "cell": {"a": 5.957, "c": 8.446}, "sites": [["Y", "4d", 0, 0.5, 0.25], ["Pd", "8h", 0.2594, 0.2594, 0], ["Pt", "4e", 0, 0, 0.2498], ["B", "2a", 0, 0, 0]]}}, "values": {"formation_energy_eV_per_atom": -0.953, "energy_above_hull_meV_per_atom": 0, "cohesive_energy_eV_per_atom": 5.64, "band_gap_eV": 0.0, "states_at_fermi_level_per_eV_per_atom": 0.49, "unenhanced_sommerfeld_coefficient_mJ_per_K2_per_mol_of_atoms": 1.16, "density_g_per_cm3": 11.42, "volume_Å3_per_atom": 16.23, "magnetic_order": "none", "formation_energy_with_spin_orbit_eV_per_atom": -0.936, "band_gap_with_spin_orbit_eV": 0.0, "states_at_fermi_level_with_spin_orbit_per_eV_per_atom": 0.49, "dimensions_of_bonding": 3, "is_polar": false, "nearest_neighbours_Å": {"Pt–B": 2.09, "Pd–B": 2.17, "Y–Pd": 2.95}, "neighbours": {"Y": "8 Pd at 2.95 Å and 4 Pt at 2.96 Å [cuboctahedron]", "Pd": "1 B at 2.17 Å, 4 Pd (2 at 2.85 and 2 at 3.07 Å), 4 Pt (2 at 2.89 and 2 at 3.01 Å) and 4 Y at 2.95 Å", "Pt": "1 B at 2.09 Å, 8 Pd (4 at 2.89 and 4 at 3.01 Å) and 4 Y at 2.96 Å", "B": "2 Pt at 2.09 Å and 4 Pd at 2.17 Å [BPt₂Pd₄ octahedron]"}, "lowest_mixture_of_other_formulas": [{"formula": "Y2Pd6B", "space_group": "R-3m", "share_of_atoms": 0.5, "formation_energy_eV_per_atom": -0.847, "structure_is_from": "Alexandria"}, {"formula": "Y2Pd2Pt4B", "space_group": "I4/mmm", "share_of_atoms": 0.5, "formation_energy_eV_per_atom": -1.02, "structure_is_from": "Alexandria"}], "energy_above_that_mixture_meV_per_atom": -19}, "notes_on_the_results": {"notes": ["The formation energy is relative to hcp Y (ferromagnetic in r²SCAN, unlike the real metal; the moments lower that metal by about 40 meV per Y atom), fcc Pd (ferromagnetic in r²SCAN, unlike the real metal; the moments lower that metal by about 10 meV per Pd atom), fcc Pt and α-rhombohedral B.", "The relaxed crystal is itself among the listed phases, one from Alexandria.", "No lower state came from starting with parallel spins."]}, "run_times": {"relaxation_and_ground_state": ["The learned potential PET-MAD, first guess at the structure, which DFT may not use (9 atoms): 11 s on 4 vCPUs (AMD EPYC).", "Our DFT code, r²SCAN single point, 5 runs (9 atoms): from 7 s (6×6×6 k-mesh, light settings) to 19 s (600 k-points) on 4 vCPUs (AMD EPYC), summing to 67 s.", "Our DFT code, r²SCAN relaxation, 2 runs (9 atoms, 5 steps): 8 s (7×7×7 k-mesh) and 12 s (600 k-points) on 16 vCPUs (AMD EPYC).", "Our DFT code, r²SCAN single point with band energies (9 atoms, 7×7×7 k-mesh, bands at 145 k-points): 10 s on 16 vCPUs (AMD EPYC).", "Our DFT code, r²SCAN single point with density of states (9 atoms, 5×5×5 k-mesh, 10×10×10 k-mesh for the density of states): 16 s on 4 vCPUs (AMD EPYC).", "Our DFT code, r²SCAN+SOC single point with density of states (9 atoms, 5×5×5 k-mesh, 10×10×10 k-mesh for the density of states): 16 s on 16 vCPUs (AMD EPYC).", "Together these used 19 vCPU-minutes."]}}